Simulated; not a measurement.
{"formula": "BaLa4Mg5", "space_group": "P4/mmm", "property": "electric field gradients and quadrupole couplings", "method": {"name": "r²SCAN", "program": "dft", "known_error": "In our tests on 74 crystals, none a known magnet or with a U, 83 quadrupole couplings lay typically 10% from the measured ones, but small ones can be far off, and in four salts with nearly degenerate d orbitals Fe's Mössbauer splittings were mostly 1.6 to 3 times too large."}, "notes": ["The gradients are for atoms at rest. Vzz is the tensor's principal value of largest size. A coupling is the size of eQVzz/h, for the isotope's tabulated quadrupole moment Q (Stone, IAEA, INDC(NDS)-0833, 2021). A site's number counts its element's sites in the structure's order.", "The gradients are those of the magnetic state, whose order, uneven filling of the orbitals or slight distortion can give a site a gradient or an asymmetry that the structure's symmetry forbids. Where it makes a site's atoms differ, the largest is given. An NQR line leaves out the hyperfine field of that order, which would split it."], "caution": "Some of these results are doubtful; see the notes after them.", "values": {"sites": {"Ba": {"Vzz_1e21_V_per_m2": -9.26, "asymmetry": 0.0, "isotope": "137Ba", "quadrupole_coupling_size_MHz": 52.8, "highest_NQR_line_MHz": 26.4}, "La1": {"Vzz_1e21_V_per_m2": 2.4, "asymmetry": 0.0, "Vzz_axis": "along c", "isotope": "139La", "quadrupole_coupling_size_MHz": 12.0, "highest_NQR_line_MHz": 2.56}, "La2": {"Vzz_1e21_V_per_m2": 2.16, "asymmetry": 0.0, "Vzz_axis": "along c", "isotope": "139La", "quadrupole_coupling_size_MHz": 10.7, "highest_NQR_line_MHz": 2.3}, "Mg1": {"Vzz_1e21_V_per_m2": -0.06, "asymmetry": 0.0, "isotope": "25Mg", "quadrupole_coupling_size_MHz": 0.3, "highest_NQR_line_MHz": 0.09}, "Mg2": {"Vzz_1e21_V_per_m2": -0.17, "asymmetry": 0.0, "isotope": "25Mg", "quadrupole_coupling_size_MHz": 0.814, "highest_NQR_line_MHz": 0.244}, "Mg3": {"Vzz_1e21_V_per_m2": 0.06, "asymmetry": 0.0, "isotope": "25Mg", "quadrupole_coupling_size_MHz": 0.3, "highest_NQR_line_MHz": 0.09}}}, "structure": {"cell": {"a": 4.031, "c": 20.526}, "sites": [["Ba", "1a", 0, 0, 0], ["La", "2g", 0, 0, 0.215], ["La", "2g", 0, 0, 0.4043], ["Mg", "1d", 0.5, 0.5, 0.5], ["Mg", "2h", 0.5, 0.5, 0.1204], ["Mg", "2h", 0.5, 0.5, 0.309]], "relaxed_in": "r²SCAN", "starting_structure": "a calculated one from the Alexandria database"}, "ground_state": {"method": "r²SCAN", "program": "dft", "energy_above_hull_meV_per_atom": 16, "magnetic_order": "ferrimagnetic", "kind_of_order_is_decided_in_this_method": false}, "notes_on_the_results": {"notes": ["At Ba, Mg1, Mg2 and Mg3, a coarser mesh of k-points may change the gradient by up to a quarter, or by 0.04 × 10²¹ V/m² where it is small.", "The remaining notes are on the crystal's structure and ground state.", "The magnetic order is undecided, since the lowest states are too close to rank with confidence. DFT often gives a metal weak moments that the real one lacks, so this one's may not be real."]}, "run_times": {"this_property": ["r²SCAN single point with electric field gradients, 2 runs (10 atoms, spin-polarised): 32 s (576 k-points) and 94 s (1,200 k-points) on 16 vCPUs (AMD EPYC)."]}}